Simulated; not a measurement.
{"formula": "Sr2Cu3AlGe4", "space_group": "P-4m2", "property": "optical response and colour of a metal", "method": {"name": "r²SCAN", "program": "dft", "known_error": "In our tests on 21 metals, its reflectance near 633 nm missed the measured one by 4 percentage points in the median, but by 19 to 28 in copper, TiN and AuAl₂, and in an earlier test by 38 in VN."}, "notes": ["The spectrum is that of independent particles, without local fields or spin–orbit coupling. The free electrons' damping isn't calculated, but taken as 0.1 eV. The transitions between bands are smeared by 0.1 eV, and their lifetimes, which would smooth peaks and dips, are left out.", "A reflectance is a flat surface's at normal incidence, and the colour is that of its mirror reflection in daylight. They and ε are means over polarisations. The film is free-standing and has that mean ε, and the sunlight is AM1.5G. The sphere is far smaller than the wavelength, and a value for a range is a mean over photon energy. The dip is the lowest clear local minimum from 390 to 750 nm, and its place is only rough.", "r²SCAN puts the filled d bands of Cu too high, so any transitions from them begin too low, in a true metal by some tenths of an eV.", "The lowest plasmon is taken as the first energy at which ε₁ rises through zero with an ε₂ under 2, or under 5 if that zero is sharp. The strongest peak of energy loss can lie far higher. Over 8 eV ε₁ often grazes zero, so the plasmon can be many eV wide, and another zero could have counted. Its energy hasn't been tested against measurement."], "structure": {"cell": {"a": 4.183, "c": 10.765}, "sites": [["Sr", "2g", 0, 0.5, 0.2561], ["Cu", "1a", 0, 0, 0], ["Cu", "2g", 0, 0.5, 0.6292], ["Al", "1b", 0.5, 0.5, 0], ["Ge", "1c", 0.5, 0.5, 0.5], ["Ge", "1d", 0, 0, 0.5], ["Ge", "2g", 0, 0.5, 0.8606]], "relaxed_in": "r²SCAN", "starting_structure": "a calculated one from the Alexandria database"}, "values": {"unscreened_plasma_energy_of_free_electrons_eV": 4.51, "least_unscreened_plasma_energy_over_polarisations_eV": 2.44, "polarisation_of_plasmon_and_onset": "across c", "lowest_plasmon_eV": 13.97, "interband_onset_eV": null, "reflectance_percent": {"450 nm": 45, "550 nm": 40, "633 nm": 44, "650 nm": 46}, "permittivity_at_633_nm": {"ε1": 4.4, "ε2": 10}, "dip_in_reflectance": {"wavelength_nm": 570, "reflectance_percent": 39}, "interband_ε2": {"0.5 eV": 46, "0.75 eV": 26, "1 eV": 14, "1.25 eV": 11, "1.5 eV": 9.7, "2 eV": 10, "3 eV": 15, "5 eV": 7.8}, "colour_CIELAB": {"L*": 70, "a*": 3, "b*": -5, "C*": 5}, "sunlight_absorbed_by_an_opaque_piece_percent": 46, "daylight_through_a_10_nm_film_percent": 34, "width_of_hyperbolic_range_eV": 0.05, "absorption_of_a_small_sphere_in_water_um2_per_um3": {"400 to 700 nm": 15, "700 to 1350 nm": 7.8}, "mean_interband_ε2_from_800_to_2500_nm": 18}, "ground_state": {"method": "r²SCAN", "program": "dft", "energy_above_hull_meV_per_atom": 29, "magnetic_order": "none"}, "notes_on_the_results": {"notes": ["The free electrons' plasma energy is 4.51 eV (5.3 across c and 2.4 along c). The plasmon is given for light polarised across c, where the crystal conducts best. That polarisation's ε₁ first rises through zero at 2.04 eV, but with an ε₂ of 8.3 that is too damped to count as a plasmon. The lowest zero that is sharp, or has little loss, is the plasmon at 13.97 eV.", "Up to 8 eV, the mean ε₂ of the transitions between bands has a local peak of 15 at 3.0 eV. For light polarised across c, the ε₂ of the transitions between bands is already over 1 at 0.3 eV, the lowest energy that is looked at, so no onset is given. A clear window, in which it stays under 1 just above the plasmon, is looked for only where the plasmon lies under 5 eV.", "At 633 nm, by axis, ε is −1.5 + 8.6i across c and 16 + 14i along c.", "Between 0.5 and 5 eV, a small sphere of it in water absorbs with its most prominent peak at 1.99 eV, where its cross-section for each volume is 17 μm² per μm³ and ε is −0.96 + 8.5i for the polarisation that absorbs most. By 5 eV that cross-section has risen further, to 68. The sphere's plasmon needs ε₁ near −3.5 and a small ε₂.", "From 1.32 eV to 1.37 eV the crystal is hyperbolic: ε₁ is negative for one polarisation and positive for another, and in both larger in size than ε₂. The loss matters least at 1.34 eV, where ε is −13 + 12i across c and 7.3 + 6.8i along c. Its lower end is set by the positive ε₁, and just beyond it ε is 6.7 + 6.9i along c. Its upper end is set by the negative ε₁, and just beyond it ε is −12 + 12i across c."]}, "run_times": {"this_property": ["r²SCAN single point with independent-particle optics (10 atoms, 324 k-points, 162-point k-mesh for the optics, 134 bands, k·p interpolation between the k-points): 1.9 min on 4 vCPUs (AMD EPYC)."]}}